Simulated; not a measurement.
{"formula": "Na3NpF8", "space_group": "I4/mmm", "property": "band gap", "method": {"name": "HSE06, without phonons or spin–orbit coupling", "program": "dft", "known_error": "We have no test on such magnets, and in our tests on four magnetic dioxides of actinides HSE06 missed the measured gap by 0.3 eV on average."}, "notes": ["The least direct gap is taken within one spin.", "HSE06 with spin–orbit coupling isn't set up here for magnets.", "Spin–orbit coupling, which is left out, splits a partly filled f shell, and may change this gap markedly.", "Coordinates of k are in the reciprocal axes of the conventional cell.", "The remaining notes are on the crystal's structure and ground state.", "A partly filled 5f shell has several states in r²SCAN, and a calculation can end in one that is up to 0.1 eV per atom above the lowest, with another gap and another ranking of the magnetic orders.", "The ground state's moments on neptunium are the spins alone, without the orbital moments that spin–orbit coupling brings. The real moments on neptunium, and their order, may be quite different, or they may vanish.", "r²SCAN puts the filled 5f levels of neptunium too high and the empty ones too low, so the real gap may be much wider than r²SCAN's, as it was by 1.5 to 2 eV in our tests of three dioxides.", "r²SCAN can choose the wrong magnetic order, or give one to a crystal that really has none."], "caution": "The crystal's structure or ground state is in some doubt; see the notes after the results.", "structure": {"cell": {"a": 5.391, "c": 10.757}, "sites": [["Na", "2a", 0, 0, 0], ["Na", "4d", 0, 0.5, 0.25], ["Np", "2b", 0, 0, 0.5], ["F", "16m", 0.2334, 0.2334, 0.3826]], "relaxed_in": "r²SCAN", "starting_structure": "a calculated one, made by putting other elements into a structure from the Materials Project or the Crystallography Open Database and relaxing it with the learned potential PET-OMat"}, "values": {"band_gap_eV": 3.34, "gap_type": "indirect", "valence_top_at": "zone-boundary point k = (0.5, 0.5, 0)", "conduction_bottom_at": "zone-boundary point k = (0.5, 0, 0.5)", "least_direct_gap_eV": 3.37, "least_direct_gap_at": "zone-boundary point k = (0.5, 0, 0.5)", "band_gap_with_spin_orbit_eV": null}, "ground_state": {"method": "r²SCAN", "program": "dft", "energy_above_hull_meV_per_atom": null, "band_gap_eV": 0.85, "magnetic_order": "ferromagnetic", "kind_of_order_is_decided_in_this_method": false}, "notes_on_the_results": {"notes": ["Both edges belong to the majority spin.", "The ground state has less symmetry than the structure that is given, so an edge may lie at only some of the k-points that this structure makes equivalent.", "The remaining notes are on the crystal's structure and ground state.", "The magnetic order is undecided, since the lowest states are too close to rank with confidence.", "The gap depends on the order: in r²SCAN and on the same k-points, another state, with opposed spins and no net moment, has a gap that is 0.08 eV wider.", "The f electrons can settle in several states here, and a plain start needn't reach the lowest. So after a first relaxation and search of the magnetic orders, the DFT code searched for it, on coarse settings and with no symmetry imposed. The r²SCAN structure and order were then found again, starting from that search's orbitals, which may have less symmetry than the structure that is given. A lower state may still exist, as in a larger cell. The crystal isn't compared with competing phases, since their orbitals weren't searched in that way. The ground state wasn't run with spin–orbit coupling, since such a run can't be started from chosen orbitals here."]}, "run_times": {"this_property": ["HSE06 single point with band energies, 3 runs (12 atoms, 48 k-points, bands at 5 k-points, spin-polarised): 2.1 to 18 min each on 16 vCPUs (Intel Xeon), summing to 26 min.", "PBEsol+U single point (12 atoms, 16 k-points, spin-polarised): 8 s on 4 vCPUs (Intel Xeon).", "PBEsol+U single point (12 atoms, 16 k-points, spin-polarised): 13 s on 16 vCPUs (Intel Xeon).", "PBEsol+U search for the lowest filling of the orbitals (12 atoms, 16 k-points, spin-polarised, light settings): 16 s on 4 vCPUs (Intel Xeon).", "Together these used 7.1 vCPU-hours."]}}